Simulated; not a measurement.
{"formula": "Bi3ScSe6", "space_group": "P2_1/m", "property": "infrared spectrum", "method": {"name": "r²SCAN+rVV10, from the harmonic vibrations at Γ and the Born charges, with the response to a field in r²SCAN", "program": "dft", "known_error": "In our tests of r²SCAN on 200 measured infrared and Raman lines of 41 crystals, half of the frequencies were within 1.6% and nine in ten within 7%, soft ones worst, but no intensity was compared with a measurement."}, "notes": ["By symmetry, the optical modes are 20Ag + 10Bg, seen in Raman spectra alone; and 9Au + 18Bu, seen in infrared spectra alone.", "Only a few kinds of bond are examined in naming a mode's motion, so it may also stretch others.", "The lines are at their harmonic, transverse frequencies. Stability away from Γ wasn't calculated. Intensities are areas, averaged over directions and for a mole of the formula as it's written. A relative one has the largest as 100, and is null where symmetry forbids the line. Brackets give the direction of the field that is absorbed. Only the main shares of the kinetic energy are given.", "The remaining notes are on the crystal's structure and ground state.", "The ground state's band edges weren't searched for again with spin–orbit coupling, so its gap with that may be too wide. The ground state's two gaps alone don't show whether spin–orbit coupling has inverted the bands.", "Without spin–orbit coupling, the gap in r²SCAN+rVV10 of a compound of Pb, Bi or Po can be far wider than the real one, as it is in PbTe and Bi₂Te₃.", "With spin–orbit coupling a gap in r²SCAN+rVV10 is usually too narrow, unless the bands are inverted, so it needn't be nearer the real one than the gap without."], "caution": "Some of these results are doubtful; see the notes after them.", "structure": {"cell": {"a": 11.998, "b": 4.002, "c": 11.853, "beta": 106.01}, "sites": [["Bi", "2e", 0.018, 0.25, 0.3062], ["Bi", "2e", 0.4102, 0.25, 0.8518], ["Bi", "2e", 0.6626, 0.25, 0.5791], ["Sc", "2e", 0.8193, 0.25, 0.9659], ["Se", "2e", 0.0402, 0.25, 0.9043], ["Se", "2e", 0.2102, 0.25, 0.2216], ["Se", "2e", 0.3768, 0.25, 0.0726], ["Se", "2e", 0.4082, 0.25, 0.5886], ["Se", "2e", 0.7534, 0.25, 0.1869], ["Se", "2e", 0.8786, 0.25, 0.5279]], "relaxed_in": "r²SCAN+rVV10", "starting_structure": "a calculated one from the Alexandria database"}, "values": {"infrared_active_lines": 27, "strongest_line_cm-1": 119, "its_intensity_km_per_mol": 746, "total_intensity_km_per_mol": 4717, "highest_polar_longitudinal_frequency_cm-1": 230, "lines": [{"frequency_cm-1": 13, "symmetry": "Au (∥ b)", "relative_intensity": 2, "raman_active": false, "kinetic_energy": "Bi 62%, Se 37%"}, {"frequency_cm-1": 25, "symmetry": "Bg", "relative_intensity": null, "raman_active": true, "kinetic_energy": "Bi 78%, Se 22%"}, {"frequency_cm-1": 32, "symmetry": "Bu (⊥ b)", "relative_intensity": 4, "raman_active": false, "kinetic_energy": "Bi 58%, Se 40%"}, {"frequency_cm-1": 37, "symmetry": "Au (∥ b)", "relative_intensity": 0, "raman_active": false, "kinetic_energy": "Bi 84%, Se 16%"}, {"frequency_cm-1": 37, "symmetry": "Ag", "relative_intensity": null, "raman_active": true, "kinetic_energy": "Bi 77%, Se 21%"}, {"frequency_cm-1": 40, "symmetry": "Ag", "relative_intensity": null, "raman_active": true, "kinetic_energy": "Bi 68%, Se 29%"}, {"frequency_cm-1": 41, "symmetry": "Bg", "relative_intensity": null, "raman_active": true, "kinetic_energy": "Bi 83%, Se 17%"}, {"frequency_cm-1": 43, "symmetry": "Bg", "relative_intensity": null, "raman_active": true, "kinetic_energy": "Bi 83%, Se 17%"}, {"frequency_cm-1": 50, "symmetry": "Ag", "relative_intensity": null, "raman_active": true, "kinetic_energy": "Bi 73%, Se 27%"}, {"frequency_cm-1": 52, "symmetry": "Bu (⊥ b)", "relative_intensity": 8, "raman_active": false, "kinetic_energy": "Bi 64%, Se 30%"}, {"frequency_cm-1": 54, "symmetry": "Bu (⊥ b)", "relative_intensity": 8, "raman_active": false, "kinetic_energy": "Bi 71%, Se 29%"}, {"frequency_cm-1": 56, "symmetry": "Ag", "relative_intensity": null, "raman_active": true, "kinetic_energy": "Se 57%, Bi 41%"}, {"frequency_cm-1": 64, "symmetry": "Au (∥ b)", "relative_intensity": 16, "raman_active": false, "kinetic_energy": "Se 63%, Bi 21%, Sc 16%"}, {"frequency_cm-1": 71, "symmetry": "Ag", "relative_intensity": null, "raman_active": true, "kinetic_energy": "Bi 67%, Se 33%"}, {"frequency_cm-1": 75, "symmetry": "Au (∥ b)", "relative_intensity": 36, "raman_active": false, "kinetic_energy": "Se 67%, Bi 33%", "motion": "stretches Bi–Se"}, {"frequency_cm-1": 77, "symmetry": "Bu (⊥ b)", "relative_intensity": 98, "raman_active": false, "kinetic_energy": "Se 67%, Bi 29%", "motion": "stretches Bi–Se"}, {"frequency_cm-1": 82, "symmetry": "Ag", "relative_intensity": null, "raman_active": true, "kinetic_energy": "Se 50%, Bi 49%"}, {"frequency_cm-1": 82, "symmetry": "Bu (⊥ b)", "relative_intensity": 11, "raman_active": false, "kinetic_energy": "Se 66%, Bi 31%"}, {"frequency_cm-1": 83, "symmetry": "Bg", "relative_intensity": null, "raman_active": true, "kinetic_energy": "Se 96%"}, {"frequency_cm-1": 88, "symmetry": "Bu (⊥ b)", "relative_intensity": 4, "raman_active": false, "kinetic_energy": "Bi 63%, Se 34%"}, {"frequency_cm-1": 90, "symmetry": "Bg", "relative_intensity": null, "raman_active": true, "kinetic_energy": "Se 84%", "motion": "stretches Bi–Se"}, {"frequency_cm-1": 95, "symmetry": "Ag", "relative_intensity": null, "raman_active": true, "kinetic_energy": "Bi 68%, Se 28%"}, {"frequency_cm-1": 97, "symmetry": "Bu (⊥ b)", "relative_intensity": 26, "raman_active": false, "kinetic_energy": "Se 68%, Sc 18%", "motion": "stretches Sc–Se"}, {"frequency_cm-1": 103, "symmetry": "Bg", "relative_intensity": null, "raman_active": true, "kinetic_energy": "Sc 54%, Se 42%", "motion": "stretches Sc–Se"}, {"frequency_cm-1": 104, "symmetry": "Au (∥ b)", "relative_intensity": 26, "raman_active": false, "kinetic_energy": "Se 89%"}, {"frequency_cm-1": 109, "symmetry": "Ag", "relative_intensity": null, "raman_active": true, "kinetic_energy": "Se 87%"}, {"frequency_cm-1": 111, "symmetry": "Bu (⊥ b)", "relative_intensity": 50, "raman_active": false, "kinetic_energy": "Se 63%, Bi 32%"}, {"frequency_cm-1": 112, "symmetry": "Ag", "relative_intensity": null, "raman_active": true, "kinetic_energy": "Se 84%, Bi 15%", "motion": "stretches Bi–Se"}, {"frequency_cm-1": 116, "symmetry": "Bu (⊥ b)", "relative_intensity": 7, "raman_active": false, "kinetic_energy": "Se 80%, Bi 16%", "motion": "stretches Bi–Se"}, {"frequency_cm-1": 119, "symmetry": "Au (∥ b)", "relative_intensity": 100, "raman_active": false, "kinetic_energy": "Se 66%, Sc 23%", "motion": "stretches Bi–Se"}, {"frequency_cm-1": 120, "symmetry": "Ag", "relative_intensity": null, "raman_active": true, "kinetic_energy": "Se 85%", "motion": "stretches Sc–Se"}, {"frequency_cm-1": 125, "symmetry": "Bg", "relative_intensity": null, "raman_active": true, "kinetic_energy": "Se 83%", "motion": "stretches Bi–Se"}, {"frequency_cm-1": 126, "symmetry": "Ag", "relative_intensity": null, "raman_active": true, "kinetic_energy": "Se 86%", "motion": "stretches Bi–Se"}, {"frequency_cm-1": 134, "symmetry": "Bu (⊥ b)", "relative_intensity": 0, "raman_active": false, "kinetic_energy": "Se 83%", "motion": "stretches Bi–Se"}, {"frequency_cm-1": 139, "symmetry": "Au (∥ b)", "relative_intensity": 19, "raman_active": false, "kinetic_energy": "Se 86%", "motion": "stretches Bi–Se"}, {"frequency_cm-1": 141, "symmetry": "Bg", "relative_intensity": null, "raman_active": true, "kinetic_energy": "Se 88%", "motion": "stretches Bi–Se"}, {"frequency_cm-1": 141, "symmetry": "Bu (⊥ b)", "relative_intensity": 39, "raman_active": false, "kinetic_energy": "Se 81%", "motion": "stretches Bi–Se"}, {"frequency_cm-1": 146, "symmetry": "Ag", "relative_intensity": null, "raman_active": true, "kinetic_energy": "Se 63%, Sc 31%"}, {"frequency_cm-1": 150, "symmetry": "Au (∥ b)", "relative_intensity": 46, "raman_active": false, "kinetic_energy": "Se 50%, Sc 47%", "motion": "stretches Sc–Se"}, {"frequency_cm-1": 153, "symmetry": "Ag", "relative_intensity": null, "raman_active": true, "kinetic_energy": "Se 84%", "motion": "stretches Bi–Se"}, {"frequency_cm-1": 156, "symmetry": "Bg", "relative_intensity": null, "raman_active": true, "kinetic_energy": "Se 77%, Sc 21%", "motion": "stretches Sc–Se"}, {"frequency_cm-1": 158, "symmetry": "Ag", "relative_intensity": null, "raman_active": true, "kinetic_energy": "Se 57%, Sc 33%", "motion": "stretches Sc–Se and Bi–Se"}, {"frequency_cm-1": 158, "symmetry": "Bu (⊥ b)", "relative_intensity": 16, "raman_active": false, "kinetic_energy": "Se 74%, Bi 21%", "motion": "stretches Bi–Se"}, {"frequency_cm-1": 159, "symmetry": "Au (∥ b)", "relative_intensity": 8, "raman_active": false, "kinetic_energy": "Se 86%", "motion": "stretches Bi–Se"}, {"frequency_cm-1": 161, "symmetry": "Bg", "relative_intensity": null, "raman_active": true, "kinetic_energy": "Se 75%", "motion": "stretches Bi–Se"}, {"frequency_cm-1": 162, "symmetry": "Bu (⊥ b)", "relative_intensity": 49, "raman_active": false, "kinetic_energy": "Se 61%, Sc 31%", "motion": "stretches Sc–Se and Bi–Se"}, {"frequency_cm-1": 163, "symmetry": "Ag", "relative_intensity": null, "raman_active": true, "kinetic_energy": "Se 71%, Bi 18%", "motion": "stretches Bi–Se"}, {"frequency_cm-1": 167, "symmetry": "Bu (⊥ b)", "relative_intensity": 9, "raman_active": false, "kinetic_energy": "Se 76%, Bi 21%", "motion": "stretches Bi–Se"}, {"frequency_cm-1": 173, "symmetry": "Ag", "relative_intensity": null, "raman_active": true, "kinetic_energy": "Se 79%, Bi 21%", "motion": "stretches Bi–Se"}, {"frequency_cm-1": 182, "symmetry": "Ag", "relative_intensity": null, "raman_active": true, "kinetic_energy": "Se 69%, Bi 18%", "motion": "stretches Bi–Se"}, {"frequency_cm-1": 185, "symmetry": "Bu (⊥ b)", "relative_intensity": 21, "raman_active": false, "kinetic_energy": "Se 78%", "motion": "stretches Bi–Se"}, {"frequency_cm-1": 188, "symmetry": "Bu (⊥ b)", "relative_intensity": 7, "raman_active": false, "kinetic_energy": "Se 84%", "motion": "stretches Bi–Se"}, {"frequency_cm-1": 190, "symmetry": "Ag", "relative_intensity": null, "raman_active": true, "kinetic_energy": "Se 68%, Sc 20%", "motion": "stretches Bi–Se and Sc–Se"}, {"frequency_cm-1": 199, "symmetry": "Ag", "relative_intensity": null, "raman_active": true, "kinetic_energy": "Se 80%", "motion": "stretches Bi–Se"}, {"frequency_cm-1": 206, "symmetry": "Bu (⊥ b)", "relative_intensity": 0, "raman_active": false, "kinetic_energy": "Se 75%, Bi 17%", "motion": "stretches Bi–Se"}, {"frequency_cm-1": 211, "symmetry": "Ag", "relative_intensity": null, "raman_active": true, "kinetic_energy": "Sc 49%, Se 40%", "motion": "stretches Sc–Se and Bi–Se"}, {"frequency_cm-1": 218, "symmetry": "Bu (⊥ b)", "relative_intensity": 24, "raman_active": false, "kinetic_energy": "Sc 66%, Se 27%", "motion": "stretches Sc–Se"}]}, "ground_state": {"method": "r²SCAN+rVV10", "program": "dft", "energy_above_hull_meV_per_atom": 85, "magnetic_order": "none"}, "notes_on_the_results": {"notes": ["The second strongest line, at 77 cm⁻¹, is 98% as strong as the strongest, so a small error could make them change places.", "The Born charges, as means over directions and each element's atoms, are 4.66 for Bi, 4.58 for Sc and −3.09 for Se. A line's dipole needn't follow from the mean Born charges, since their principal values run from 2.01 to 7.05 for Bi, from 3.45 to 5.25 for Sc and from −4.45 to −1.21 for Se.", "The lowest vibration at Γ, at 13 cm⁻¹, is too near zero to tell whether the crystal would distort.", "Spin–orbit coupling more than halves the gap in r²SCAN+rVV10, so these values, which leave it out, may be far off."]}, "run_times": {"this_property": ["r²SCAN+rVV10 finite-difference Γ-point phonons with their ground state (20 atoms, 48 k-points): 20 s on one H100 GPU.", "r²SCAN+rVV10 finite-difference Γ-point phonons with their ground state (20 atoms, 180 k-points): 27 min on 16 vCPUs (AMD EPYC).", "r²SCAN DFPT permittivity and Born charges with their ground state (20 atoms, 48 k-points, further k-points of its own for the field's response): 6.3 min on 16 vCPUs (AMD EPYC).", "Together these used 8.8 vCPU-hours and 20 s of an H100."]}}